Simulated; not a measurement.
{"formula": "ScZr2Rh5", "space_group": "Pbam", "property": "electric field gradients and quadrupole couplings", "method": {"name": "r²SCAN", "program": "dft", "known_error": "In our tests on 74 crystals, 83 quadrupole couplings of various elements lay typically 10% from the measured ones, and within 25% four times in five, though small ones can be far off."}, "notes": ["The gradients are for atoms at rest. Vzz is the tensor's principal value of largest size. A coupling is the size of eQVzz/h, for the isotope's tabulated quadrupole moment Q (Stone, IAEA, INDC(NDS)-0833, 2021). A site's number counts its element's sites in the structure's order."], "caution": "Some of these results are doubtful; see the notes after them.", "values": {"sites": {"Sc": {"Vzz_1e21_V_per_m2": 1.27, "asymmetry": 0.93, "Vzz_axis": "at 77° to its shortest bond (to Rh)", "isotope": "45Sc", "quadrupole_coupling_size_MHz": 6.76, "highest_NQR_line_MHz": 1.31}, "Zr": {"Vzz_1e21_V_per_m2": -1.02, "asymmetry": 0.11, "isotope": "91Zr", "quadrupole_coupling_size_MHz": 4.35, "highest_NQR_line_MHz": 1.3}, "Rh1": {"Vzz_1e21_V_per_m2": -6.72, "asymmetry": 0.57}, "Rh2": {"Vzz_1e21_V_per_m2": -7.12, "asymmetry": 0.47}, "Rh3": {"Vzz_1e21_V_per_m2": -5.24, "asymmetry": 0.14}}}, "structure": {"cell": {"a": 5.57, "b": 10.932, "c": 4.228}, "sites": [["Sc", "2a", 0, 0, 0], ["Zr", "4h", 0.1605, 0.3553, 0.5], ["Rh", "2c", 0, 0.5, 0], ["Rh", "4g", 0.0899, 0.7527, 0], ["Rh", "4h", 0.1836, 0.109, 0.5]], "relaxed_in": "r²SCAN", "starting_structure": "a guess, made by putting other elements into another crystal's structure, and relaxing or resizing it with learned potentials"}, "ground_state": {"method": "r²SCAN", "program": "dft", "energy_above_hull_meV_per_atom": 12, "magnetic_order": "none"}, "notes_on_the_results": {"notes": ["At Zr, Rh1, Rh2 and Rh3, a coarser mesh of k-points may change the gradient by up to a quarter, or by 0.04 × 10²¹ V/m² where it is small.", "Where the asymmetry is near 1, Vzz's sign and axis say little."]}, "run_times": {"this_property": ["r²SCAN single point with electric field gradients, 2 runs (16 atoms): 24 s (704 k-points) and 27 s (378 k-points) on 16 vCPUs."]}}